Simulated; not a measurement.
{"formula": "Ca4SbAsI2", "space_group": "P2/m", "property": "relaxed structure and formation energy", "method": {"name": "r²SCAN+rVV10", "program": "dft"}, "notes": ["A learned potential took the relaxation's first steps, and DFT finished it. No distortion of lower symmetry was looked for, except any that an order of spins or orbitals brings, so the crystal may be unstable against one.", "The values with spin–orbit coupling rest on a further run, with no atom moved. All the others leave it out.", "The hull is built from a list of measured and predicted phases of these elements, in the same method. Most of those were relaxed by a learned potential and then loosely by DFT, which in a few left the potential's cell as it was.", "A label such as Ca1 counts that element's sites, in the structure's order.", "Our list of phases has no other structure of this formula, so none was compared.", "The gap in r²SCAN+rVV10 is typically 20 to 30% too narrow, by our tests."], "structure": {"cell": {"a": 7.773, "b": 4.474, "c": 7.869, "beta": 109.23}, "sites": [["Ca", "2m", 0.2768, 0, 0.801], ["Ca", "2n", 0.2462, 0.5, 0.2032], ["Sb", "1a", 0, 0, 0], ["As", "1e", 0.5, 0.5, 0], ["I", "1f", 0, 0.5, 0.5], ["I", "1g", 0.5, 0, 0.5]], "relaxed_in": "r²SCAN+rVV10", "before_relaxation": {"source": "a calculated one from the Alexandria database", "space_group": "P2/m", "cell": {"a": 7.849, "b": 4.514, "c": 7.984, "beta": 109.12}, "sites": [["Ca", "2m", 0.2776, 0, 0.8031], ["Ca", "2n", 0.2457, 0.5, 0.2012], ["Sb", "1a", 0, 0, 0], ["As", "1e", 0.5, 0.5, 0], ["I", "1f", 0, 0.5, 0.5], ["I", "1g", 0.5, 0, 0.5]]}}, "values": {"formation_energy_eV_per_atom": -1.555, "energy_above_hull_meV_per_atom": 19, "cohesive_energy_eV_per_atom": 3.76, "band_gap_eV": 1.37, "gap_is_direct": false, "least_direct_gap_eV": 1.38, "density_g_per_cm3": 3.93, "volume_Å3_per_atom": 32.3, "magnetic_order": "none", "formation_energy_with_spin_orbit_eV_per_atom": -1.548, "band_gap_with_spin_orbit_eV": 1.28, "least_direct_gap_with_spin_orbit_eV": 1.3, "dimensions_of_bonding": 3, "is_polar": false, "nearest_neighbours_Å": {"Ca–As": 2.92, "Ca–Sb": 3.03, "Ca–I": 3.36}, "neighbours": {"Ca1": "2 As at 2.95 Å, 1 Sb at 3.05 Å and 3 I (1 at 3.37 and 2 at 3.45 Å)", "Ca2": "1 As at 2.92 Å, 2 Sb at 3.03 Å and 3 I (2 at 3.36 and 1 at 3.47 Å) [CaAsI₃, all to one side, with angles of 82, 83, 92 and 172°]", "Sb": "6 Ca (4 at 3.03 and 2 at 3.05 Å) [octahedron, angles 81 to 99°]", "As": "6 Ca (2 at 2.92 and 4 at 2.95 Å)", "I1": "6 Ca (4 at 3.45 and 2 at 3.47 Å)", "I2": "6 Ca (4 at 3.36 and 2 at 3.37 Å)"}, "shortest_distances_of_other_pairs_Å": {"Ca–Ca": 3.83}, "lowest_mixture_of_other_formulas": [{"formula": "Ca3AsI3", "space_group": "I4_132", "share_of_atoms": 0.35, "formation_energy_eV_per_atom": -1.765, "structure_is_from": "the Materials Project"}, {"formula": "Ca8Sb5I", "space_group": "I-4", "share_of_atoms": 0.35, "formation_energy_eV_per_atom": -1.315, "structure_is_from": "Alexandria"}, {"formula": "Ca2AsI", "space_group": "R-3m", "share_of_atoms": 0.3, "formation_energy_eV_per_atom": -1.653, "structure_is_from": "the Materials Project"}], "energy_above_that_mixture_meV_per_atom": 19}, "notes_on_the_results": {"notes": ["Through its 2 As and 3 I, Ca1 shares edges with 8 Ca, and corners with 9 Ca (Ca–As/I–Ca 84 to 180°). Through its 1 As and 3 I, Ca2 shares edges with 5 Ca, and corners with 10 Ca (Ca–As/I–Ca 83 to 180°). That count leaves out Sb.", "The formation energy is relative to fcc Ca, rhombohedral Sb, grey As and solid I₂.", "No moments survive from a start with parallel spins.", "The band gap is indirect, from Γ to the zone-boundary point k = (0.5, 0.5, −0.5). The least direct gap lies at Γ. Here k is in the reciprocal axes of the conventional cell."], "on_the_method": {"known_error": "On compounds with a large volume per atom in our tests, it missed measured formation enthalpies by 0.06 eV per atom and volumes by 1.7% on average. Its competing phases and elements may have used any of our builds. Put on one zero, their energies agreed within 0.13 meV per atom in nine of ten, but about one magnetic run in fifty ended in another state."}}, "run_times": {"relaxation_and_ground_state": ["The learned potential PET-MAD, first guess at the structure, which DFT may not use (8 atoms): 12 s on 4 vCPUs (AMD EPYC).", "r²SCAN+rVV10 single point, 3 runs (8 atoms): from 13 s (32 k-points) to 21 s (144 k-points) on 4 vCPUs (Intel Xeon), summing to 51 s.", "r²SCAN+rVV10 relaxation (8 atoms, 32 k-points, 5 steps): 19 s on 4 vCPUs (Intel Xeon).", "r²SCAN+rVV10 single point with band energies (8 atoms, 36 k-points, bands at 94 k-points): 16 s on 16 vCPUs (Intel Xeon).", "r²SCAN+rVV10 single point with band energies (8 atoms, 36 k-points, bands at 19 k-points): 11 s on 4 vCPUs (Intel Xeon).", "r²SCAN+rVV10+SOC single point with band energies (8 atoms, 32 k-points, bands at 11 k-points): 10 s on 16 vCPUs (Intel Xeon).", "Together these used 13 vCPU-minutes."]}}